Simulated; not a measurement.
{"material": "amorphous Ge₂₄Sb₁₉Se₄₄S₁₃", "family": "infrared chalcogenide glasses", "design": {"base": "Se", "second": "Ge", "second_percent": 24, "third": "S", "third_percent": 13, "fourth": "Sb", "fourth_percent": 19}, "nominal_atomic_percent": {"Ge": 24.0, "S": 13.0, "Sb": 19.0, "Se": 44.0}, "method": "One cell of this glass, which learned potentials quenched from the melt and DFT then relaxed. One cell's values scatter about the glass's. The melts were cooled under a load, which was chosen to bring six trial glasses near their measured densities. So fast a quench leaves more disorder than a real glass has, and the composition may really crystallise or unmix. VASP then calculated the cells in r²SCAN+rVV10 at one k-point, without spin. A learned potential proposes how the ions follow a strain or a field, and directions in which it slides are pinned. That can leave one cell's modulus a fifth too high. The moduli are Voigt's averages, an upper bound. Neighbours are counted within 0.4 Å of the sum of their covalent radii but not across four-membered rings, and their means are over the atoms. The mean bond length averages each kind of bond's median. The formation energy is from the elements' crystals and molecules, with no correction. The electrons' responses are plain r²SCAN's. The spectrum is of independent electrons on a finer mesh, with the empty bands raised by HSE06's shift. Tauc's line is fitted where α is 100,000 to 400,000 per cm. The index is at 1550 nm, from that spectrum alone. The index leaves out the defects' absorption, below the Tauc gap or under 0.25 eV in r²SCAN. A nearly gapless cell's index can be a fifth from the others'.", "check_against_measurements": {"summary": "Against measurements on chalcogenide films and glasses, this method's mean error, and its root-mean-square error in a change, were: density 3% low and 4% (32 cases, and 1 with no value); Young's modulus 14% low and 20% (32 cases); index 7% high and 11% (18 cases); dielectric constant κ 4% high and 24% (8 cases, and 2 with no value); Tauc gap 22% low and 29% (27 cases). Over amorphous materials of all sorts, they were 1% high and 2% for 50 bond lengths, and 1% high and 13% for 53 coordination numbers. Between like materials the Tauc gap did no better than predicting no change. There were too few cases to judge dielectric constant κ. No formation energy or thermal conductivity was compared.", "properties": {"density": {"bar": "met", "least_change_taken_as_resolved": "10%"}, "Young's modulus": {"bar": "missed, with an error in a change of 20%, against a bar of 13% and 44% for predicting no change", "least_change_taken_as_resolved": "22%"}, "refractive index": {"bar": "missed, with an error in a change of 11%, against a bar of 3.5% and 22% for predicting no change", "least_change_taken_as_resolved": "13%"}, "mean bond length": {"bar": "missed, with an error in a change of 2.7% among films, against a bar of 2% and 22% for predicting no change", "least_change_taken_as_resolved": "4%"}, "mean coordination number": {"bar": "missed, with an error in a change of 13% (15% among films), against a bar of 10% and 69% for predicting no change", "least_change_taken_as_resolved": "17%"}}, "failed": {"Tauc gap, between like materials": "an error in a change of 29%, against a bar of 9% and 24% for predicting no change"}}, "atoms_in_the_cell": {"Ge": 23, "S": 13, "Sb": 18, "Se": 43}, "density_g_per_cm3": 4.598, "youngs_modulus_gpa": 21.88, "mean_coordination": 2.763, "mean_bond_length_angstrom": 2.493, "formation_energy_ev_per_atom": -0.183, "bulk_modulus_gpa": 17.386, "shear_modulus_gpa": 8.479, "failures": [], "structure_from_the_learned_potential": {"cubic_cell_side_angstrom": 14.023, "positions_angstrom": {"Ge": [[0.406, 4.47, 11.44], [8.519, 13.379, 8.021], [13.828, 6.988, 10.778], [5.735, 13.261, 11.293], [13.242, 2.831, 9.093], [13.415, 10.324, 10.404], [2.361, 13.952, 10.181], [2.21, 12.444, 1.484], [9.718, 1.933, 0.43], [8.972, 10.641, 1.424], [4.635, 1.976, 8.175], [2.655, 7.036, 3.643], [8.221, 5.27, 6.795], [13.067, 12.038, 3.911], [6.362, 3.0, 0.702], [12.765, 4.219, 0.541], [10.384, 10.307, 12.548], [1.146, 10.515, 7.059], [7.11, 11.982, 4.957], [3.36, 11.263, 12.486], [7.658, 8.148, 12.726], [9.951, 11.114, 5.604], [3.57, 0.618, 13.616]], "S": [[9.502, 1.651, 2.611], [11.835, 11.587, 11.395], [9.719, 0.933, 6.846], [2.508, 0.893, 7.748], [7.448, 4.604, 1.819], [12.957, 6.414, 0.224], [1.205, 2.861, 10.004], [5.0, 12.722, 13.543], [4.489, 3.836, 13.892], [3.002, 10.2, 1.133], [9.095, 12.845, 4.416], [13.235, 2.993, 6.849], [5.832, 1.591, 2.334]], "Sb": [[0.968, 8.82, 1.236], [13.155, 0.6, 1.521], [12.053, 13.59, 7.523], [12.899, 5.877, 3.805], [7.631, 2.876, 3.576], [12.041, 5.154, 6.534], [13.935, 8.016, 7.193], [9.707, 2.424, 8.891], [4.025, 8.394, 10.497], [10.494, 6.994, 0.653], [7.349, 9.018, 7.517], [3.397, 10.53, 4.138], [5.079, 6.248, 13.896], [10.249, 11.373, 8.282], [3.415, 0.116, 5.556], [5.072, 7.407, 6.677], [3.605, 3.412, 3.775], [5.315, 4.614, 10.297]], "Se": [[0.99, 8.737, 3.991], [8.029, 9.674, 5.022], [9.612, 8.418, 11.348], [10.474, 6.674, 3.225], [1.441, 6.804, 8.849], [11.788, 10.101, 4.467], [4.742, 8.251, 3.836], [6.514, 5.744, 5.262], [12.131, 4.505, 10.295], [5.54, 12.086, 3.282], [0.365, 3.016, 13.41], [8.616, 11.667, 13.175], [7.707, 1.848, 13.142], [3.4, 6.182, 11.821], [1.836, 1.554, 4.041], [4.279, 1.346, 11.21], [3.766, 4.267, 8.335], [12.168, 0.759, 9.797], [12.067, 0.131, 3.871], [11.315, 9.604, 0.628], [12.948, 3.443, 2.762], [9.248, 7.244, 7.622], [3.528, 10.443, 6.883], [2.238, 6.449, 1.394], [0.859, 12.327, 5.423], [12.204, 8.773, 8.992], [7.384, 3.684, 8.378], [6.364, 12.808, 7.07], [8.274, 0.568, 10.055], [9.842, 4.027, 5.631], [7.315, 5.816, 12.533], [3.917, 11.978, 10.045], [2.292, 5.307, 5.196], [1.589, 13.07, 13.061], [5.666, 9.434, 12.241], [0.917, 9.258, 11.826], [13.764, 11.783, 1.617], [0.344, 11.952, 8.898], [5.094, 2.193, 5.626], [6.014, 7.014, 9.385], [10.564, 4.002, 13.658], [11.2, 0.155, 13.906], [7.791, 8.465, 1.06]]}}, "structure_relaxed_by_dft": {"cubic_cell_side_angstrom": 14.047, "positions_angstrom": {"Ge": [[0.314, 4.518, 11.525], [8.457, 13.498, 7.841], [13.734, 7.026, 10.809], [5.666, 13.085, 11.168], [13.227, 2.923, 9.109], [13.1, 10.424, 10.559], [2.384, 13.852, 10.048], [1.483, 13.238, 1.382], [9.913, 1.787, 0.498], [8.664, 10.618, 1.632], [4.533, 1.979, 8.183], [2.742, 6.906, 3.476], [8.254, 5.328, 6.718], [13.39, 11.88, 4.013], [6.519, 2.887, 0.627], [12.766, 4.359, 0.789], [10.252, 10.404, 12.824], [1.761, 10.585, 7.56], [7.297, 11.88, 4.835], [3.187, 11.058, 12.765], [7.581, 8.197, 12.728], [10.128, 11.06, 5.681], [3.413, 0.439, 13.488]], "S": [[9.652, 1.573, 2.684], [11.617, 11.72, 11.632], [9.417, 1.094, 6.652], [2.474, 0.786, 7.682], [7.535, 4.529, 1.749], [12.847, 6.566, 0.46], [1.05, 2.721, 10.259], [4.87, 12.623, 13.472], [4.667, 3.666, 13.701], [3.321, 9.939, 0.882], [9.334, 12.763, 4.426], [13.485, 3.372, 6.919], [5.949, 1.543, 2.316]], "Sb": [[1.163, 8.841, 1.13], [13.3, 0.907, 1.584], [12.278, 13.371, 7.703], [12.824, 6.219, 3.935], [7.729, 2.836, 3.567], [12.129, 5.441, 6.725], [0.041, 8.302, 7.303], [9.492, 2.517, 8.673], [3.913, 8.701, 10.686], [10.368, 7.045, 0.832], [7.32, 8.937, 7.511], [3.667, 10.466, 3.869], [5.031, 6.095, 14.02], [10.109, 11.476, 8.326], [3.374, 0.11, 5.438], [5.134, 7.415, 6.255], [3.564, 3.429, 3.791], [5.123, 4.807, 10.224]], "Se": [[1.272, 8.76, 3.838], [8.251, 9.592, 5.059], [9.677, 8.463, 11.59], [10.314, 6.772, 3.421], [1.4, 6.869, 9.0], [12.045, 10.016, 4.748], [4.893, 8.051, 3.484], [6.89, 5.802, 4.903], [12.075, 4.58, 10.327], [5.924, 11.894, 2.985], [0.426, 3.262, 13.636], [8.457, 11.75, 13.437], [7.918, 1.685, 13.174], [3.357, 6.358, 11.965], [1.711, 1.655, 4.134], [4.265, 1.218, 11.149], [3.499, 4.203, 8.376], [11.931, 0.945, 9.692], [12.421, 14.007, 3.907], [11.138, 9.65, 0.877], [12.911, 3.774, 3.082], [9.236, 7.218, 7.775], [4.168, 10.109, 6.426], [2.252, 6.106, 1.357], [1.134, 12.077, 5.61], [12.158, 8.835, 9.003], [7.155, 3.844, 8.236], [6.391, 12.691, 6.888], [8.084, 0.584, 9.879], [10.053, 4.039, 5.863], [7.226, 5.902, 12.43], [3.936, 11.916, 9.753], [2.391, 5.369, 5.214], [1.388, 12.932, 12.907], [6.023, 9.767, 11.861], [0.592, 9.351, 11.93], [13.92, 11.339, 1.735], [0.062, 12.06, 9.11], [5.059, 2.229, 5.613], [5.6, 7.199, 9.215], [10.635, 3.946, 13.84], [11.442, 0.054, 13.994], [7.538, 8.439, 1.045]]}}, "run_times": ["melt and quench on a learned NEP in LAMMPS, and an anneal on PET-MAD-S 1.6, 6 runs (97 to 103 atoms): 699 to 1,122 s each on 4 vCPUs (AMD EPYC, Intel Xeon).", "r²SCAN+rVV10 relaxation in VASP, 6 runs (97 to 103 atoms): 820 to 1,772 s each on 16 vCPUs (AMD EPYC, Intel Xeon).", "r²SCAN response to a field in VASP, 4 runs (97 to 103 atoms): 961 to 1,922 s each on 16 vCPUs (AMD EPYC, Intel Xeon).", "r²SCAN+rVV10 force constants in VASP, 4 runs (97 to 103 atoms): 465 to 779 s each on 16 vCPUs (AMD EPYC).", "r²SCAN+rVV10 elastic constants in VASP, 6 runs (97 to 103 atoms): 582 to 1,053 s each on 16 vCPUs (AMD EPYC, Intel Xeon).", "HSE06 levels in VASP, 4 runs (97 to 103 atoms): 128 to 202 s each on 16 vCPUs (Intel Xeon).", "r²SCAN optical spectrum in VASP, 4 runs (97 to 103 atoms): 528 to 968 s each on 16 vCPUs (AMD EPYC, Intel Xeon)."]}